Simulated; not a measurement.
{"formula": "Li2ScPuTe4", "space_group": "P2/m", "property": "magnetic ordering temperature, exchange couplings and magnons", "method": {"name": "r²SCAN+rVV10 fit to collinear orders' energies, with a classical Monte Carlo", "program": "The DFT code and UppASD 6.0.2", "known_error": "Our tests had too few crystals with such spins to give its error."}, "notes": ["These values belong to the calculated collinear order, which may well not be the real one, and another order would have others.", "The couplings are from the energies of collinear orders, with the relaxed crystal held. 20 runs were made, in cells of up to 32 atoms. The k-meshes have 24 to 48 points.", "The Curie–Weiss temperature is much rougher than an ordering temperature, and can have the wrong sign where couplings compete.", "With the same couplings, quantum spins S would have mean-field and Curie–Weiss temperatures (S + 1)/S times as large as these classical ones.", "The remaining notes are on the crystal's structure and ground state.", "A partly filled 5f shell has several states in r²SCAN, and a calculation can end in one that is up to 0.1 eV per atom above the lowest, with another gap and another ranking of the magnetic orders.", "With moments on an open 5f shell, the gap in r²SCAN+rVV10 was typically one to two thirds of HSE06's in our tests, both without spin–orbit coupling, which may narrow them.", "r²SCAN+rVV10 can choose the wrong magnetic order, or give one to a crystal that really has none."], "caution": "Some of these results are doubtful; see the notes after them.", "values": {"neel_temperature_K": null}, "structure": {"cell": {"a": 7.36, "b": 4.276, "c": 7.479, "beta": 109.43}, "sites": [["Li", "1a", 0, 0, 0], ["Li", "1f", 0, 0.5, 0.5], ["Sc", "1e", 0.5, 0.5, 0], ["Pu", "1g", 0.5, 0, 0.5], ["Te", "2m", 0.2533, 0, 0.7661], ["Te", "2n", 0.2448, 0.5, 0.2325]], "relaxed_in": "r²SCAN+rVV10", "starting_structure": "a calculated one from the Alexandria database"}, "ground_state": {"method": "r²SCAN+rVV10", "program": "dft", "energy_above_hull_meV_per_atom": 25, "magnetic_order": "antiferromagnetic"}, "notes_on_the_results": {"notes": ["Because of the f moments of Pu, none of the figures below is given as a value.", "They are fitted to E = −Σ J e·e over pairs of unit vectors, so a positive J favours parallel spins. There are 7 couplings, out to 8.6 Å, which take in those of longer bonds. Of the couplings, 2 are too small to tell from none, and taken as none. The fit misses the energies by 0.39 meV per spin, where those energies span 16 meV per spin. So large a misfit could hide weak couplings that matter, so the results are rough. The spins are Pu 5.0 μB, by the orders' net moments. Spin–orbit coupling is left out, and the functional describes the f moments of Pu badly, so what follows may be far from the truth. One of the orders lies 3.5 meV per spin below the calculated order.", "The chief couplings in meV, each with the first atom's number of such neighbours and how their spins lie: Pu–Pu −4.90 (2 at 4.28 Å, opposed), −0.41 (2 at 7.48 Å, opposed), −0.21 (4 at 8.51 Å, opposed), −4.38 (2 at 8.55 Å, parallel), −0.54 (2 at 8.57 Å, opposed).", "All of one atom's couplings add up to: Pu +3.79 meV. In such a sum each counts as positive where it favours this order. In the model, parallel spins lie 13 meV per spin above this order, with the structure held.", "Cooled in UppASD, the model ends in a spiral or canted state, 4.2 meV per spin below this order. That gain is 69.1% of the cooled state's energy. In that state the Pu–Pu pairs at 4.28 Å that are opposed in this order have a mean cosine of −0.31, and the Pu–Pu pairs at 8.55 Å that are parallel in this order have a mean cosine of −0.81.", "In a classical Monte Carlo (UppASD) the cooled state orders at 21 K, against 47 K in mean field. That state isn't the collinear order that was calculated. The order's stiffness depends on distant couplings, which stand in for all longer ones, so the Monte Carlo's figure is rough. The Curie–Weiss temperature is −82 K for these classical spins.", "The remaining notes are on the crystal's structure and ground state.", "The ground state's moments on plutonium are the spins alone, without the orbital moments that spin–orbit coupling brings. The real moments on plutonium, and their order, may be quite different, or they may vanish.", "In rougher runs, whose k-points may differ, another magnetic order lies only 2.0 meV per Pu above the one that is given, and has a gap in r²SCAN+rVV10 that is about 0.3 eV narrower."]}, "run_times": {"this_property": ["r²SCAN+rVV10 single point, 20 runs (spin-polarised): from 30 s (16 atoms, 40 k-points) to 4.6 min (32 atoms, 24 k-points) on 16 vCPUs, summing to 39 min.", "UppASD, classical Heisenberg Monte Carlo temperature scan with the model's ground state (2 spins and 12 couplings per cell, supercells of some thousands of spins): 35 s on 16 vCPUs (AMD EPYC).", "Together these used 11 vCPU-hours."]}}